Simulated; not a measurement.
{"formula": "Sc2In", "space_group": "P-62m", "property": "Bader charges", "method": {"name": "r²SCAN, with Bader's analysis of the density", "program": "our DFT code", "known_error": "In our tests on over 100 crystals, our DFT code's and VASP's mean charges of an element differed by 0.01 e in the median, and by about 0.3 e at most, in perchlorates, where our DFT code's match a calculation with all the electrons."}, "notes": ["Sites are numbered by element in the order of the structure's list, and are given only where an element's atoms differ by 0.05 e or more.", "A Bader charge is not an oxidation state: in a salt it's usually smaller, and in an alloy it also counts how the atoms share the space.", "Our own script averages the atoms' charges, and gives any maximum of the density on a bond between two like atoms of a non-metal or metalloid to those atoms.", "Electrons between the atoms, as in an electride, count as an atom's unless the density has a maximum there.", "The remaining notes are on the crystal's structure and ground state.", "r²SCAN can give a metal moments that are too large, or that the real one lacks, and can choose the wrong order."], "caution": "The crystal's structure or ground state is in some doubt; see the notes after the results.", "structure": {"cell": {"a": 8.343, "c": 3.529}, "sites": [["Sc", "3f", 0.3821, 0, 0], ["Sc", "3g", 0.7153, 0, 0.5], ["In", "1a", 0, 0, 0], ["In", "2d", "1/3", "2/3", 0.5]], "relaxed_in": "r²SCAN", "starting_structure": "a calculated one from the Alexandria database"}, "values": {"mean_charges_e": {"Sc": 1.18, "In": -2.35}, "charges_of_unlike_sites_e": {"Sc1": 1.23, "Sc2": 1.12, "In1": -2.53, "In2": -2.27}, "mean_basin_volumes_Å3": {"Sc": 15.6, "In": 39.7}}, "ground_state": {"method": "r²SCAN", "program": "our DFT code", "energy_above_hull_meV_per_atom": 58, "magnetic_order": "ferromagnetic"}, "notes_on_the_results": {"notes": ["The remaining notes are on the crystal's structure and ground state.", "The crystal lies 58 meV per atom above another structure of this formula, one from the Materials Project in space group P6_3/mmc."]}, "run_times": {"this_property": ["Our DFT code, r²SCAN single point with Bader charges (9 atoms, 504 k-points, spin-polarised): 3.9 min on 4 vCPUs (Intel Xeon)."]}}